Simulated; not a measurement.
{"material": "amorphous Ti₆₀Al₁₆Te₂₄ oxide", "family": "optical oxide films and glasses", "design": {"base": "Ti", "second": "Al", "second_percent": 16, "third": "Te", "third_percent": 24, "fourth": null, "fourth_percent": 0}, "nominal_atomic_percent": {"Al": 5.48, "O": 65.75, "Te": 8.22, "Ti": 20.55}, "method": "One cell of this glass, which learned potentials quenched from the melt and DFT then relaxed. One cell's values scatter about the glass's. Springs kept the hot anions from pairing. So fast a quench leaves more disorder than a real glass has, and the composition may really crystallise or unmix. VASP then calculated the cells in r²SCAN+rVV10 at one k-point, without spin. A cell counts as relaxed if no force is over 0.15 eV/Å. A learned potential proposes how the ions follow a strain or a field, and directions in which it slides are pinned. That can leave one cell's modulus a fifth too high. The moduli are Voigt's averages, an upper bound. Neighbours are counted within 1.32 times the cation's usual distance to its three nearest anions, and their means are over the cations. The mean bond length averages each kind of bond's median. The formation energy is from the elements' crystals and molecules, whose runs had their own cutoff and k-meshes, with no correction. The electrons' responses are plain r²SCAN's. The spectrum is of independent electrons on a finer mesh, with the empty bands raised by HSE06's shift. Tauc's line is fitted where α is 30,000 to 200,000 per cm, and no gap is given where it ends well below the cells' lowest transitions. The index is at 633 nm, from ε∞ in a finite field, with that spectrum's dispersion.", "check_against_measurements": {"summary": "Against measurements on dense films and bulk glasses of oxides and oxynitrides, this method's mean error, and its root-mean-square error in a change, were: density 1% low and 5% (45 cases); Young's modulus 18% low and 21% (29 cases); index 1% high and 3% (34 cases); dielectric constant κ 3% low and 37% (76 cases); Tauc gap 13% low and 23% (31 cases, and 1 with no value). Over amorphous materials of all sorts, they were 1% high and 2% for 50 bond lengths, and 1% high and 13% for 53 coordination numbers. No formation energy or thermal conductivity was compared.", "properties": {"density": {"bar": "met", "least_change_taken_as_resolved": "12%"}, "Young's modulus": {"bar": "missed, with an error in a change of 21% (23% among films), against a bar of 11% and 64% for predicting no change", "least_change_taken_as_resolved": "26%"}, "refractive index": {"bar": "missed, with an error in a change of 4.1% among films, against a bar of 3.5% and 19% for predicting no change", "least_change_taken_as_resolved": "7%"}, "dielectric constant κ": {"bar": "missed, with an error in a change of 37% (45% among films), against a bar of 15% and 90% for predicting no change", "least_change_taken_as_resolved": "57%"}, "Tauc gap": {"bar": "missed, with an error in a change of 23%, against a bar of 9% and 39% for predicting no change", "least_change_taken_as_resolved": "26%"}, "mean bond length": {"bar": "missed, with an error in a change of 2.7% among films, against a bar of 2% and 22% for predicting no change", "least_change_taken_as_resolved": "4%"}, "mean coordination number": {"bar": "missed, with an error in a change of 13% (15% among films), against a bar of 10% and 69% for predicting no change", "least_change_taken_as_resolved": "17%"}}}, "atoms_in_the_cell": {"Al": 6, "O": 67, "Te": 8, "Ti": 21}, "density_g_per_cm3": 3.933, "youngs_modulus_gpa": 82.66, "mean_coordination": 4.857, "mean_bond_length_angstrom": 1.909, "formation_energy_ev_per_atom": -2.748, "bulk_modulus_gpa": 66.147, "shear_modulus_gpa": 31.996, "failures": [], "structure_from_the_learned_potential": {"cubic_cell_side_angstrom": 11.031, "positions_angstrom": {"Al": [[4.788, 0.22, 3.5], [11.004, 5.277, 6.953], [0.254, 8.581, 2.473], [7.486, 9.521, 9.396], [6.081, 9.675, 6.461], [5.622, 6.42, 5.54]], "O": [[5.839, 5.739, 3.962], [9.619, 6.47, 10.75], [7.509, 2.569, 6.187], [9.069, 9.143, 10.039], [3.051, 10.615, 3.809], [0.599, 8.094, 10.298], [6.833, 5.851, 6.754], [9.262, 0.478, 2.392], [9.855, 8.802, 1.544], [9.498, 1.595, 4.608], [0.919, 10.192, 5.554], [3.102, 8.201, 4.175], [10.328, 6.543, 5.92], [1.174, 1.406, 4.141], [7.576, 0.265, 9.473], [8.054, 4.898, 1.58], [3.973, 6.16, 6.006], [7.523, 2.99, 8.776], [8.795, 6.598, 8.397], [10.436, 8.546, 7.657], [9.568, 1.405, 7.676], [3.373, 3.377, 4.414], [4.046, 8.365, 0.772], [6.011, 8.936, 10.106], [9.547, 4.306, 7.316], [6.623, 7.715, 1.716], [0.839, 3.825, 3.546], [1.412, 4.955, 5.932], [4.781, 2.117, 6.366], [1.728, 8.008, 1.701], [0.661, 2.529, 9.203], [9.991, 3.015, 1.571], [0.019, 7.748, 3.989], [9.666, 9.792, 5.086], [2.584, 10.412, 1.312], [0.508, 10.34, 2.837], [7.45, 2.295, 0.854], [10.084, 0.7, 10.829], [8.372, 6.718, 3.656], [0.575, 5.682, 8.607], [7.088, 0.151, 6.688], [7.321, 8.891, 7.755], [1.2, 1.721, 1.057], [5.084, 9.795, 2.558], [5.281, 0.228, 0.394], [5.586, 5.18, 1.412], [0.101, 2.685, 6.249], [3.753, 1.496, 2.54], [9.53, 3.851, 10.248], [2.932, 3.941, 1.635], [4.707, 9.594, 7.57], [5.298, 2.999, 10.776], [2.721, 6.236, 10.446], [2.782, 8.901, 9.317], [0.759, 4.543, 0.258], [10.702, 5.776, 2.25], [5.48, 1.223, 8.758], [1.706, 7.903, 6.203], [6.226, 8.092, 5.654], [2.283, 2.323, 6.861], [2.397, 5.91, 3.426], [7.07, 5.236, 9.966], [2.982, 0.608, 8.463], [9.38, 4.357, 4.595], [5.286, 10.681, 5.153], [7.499, 10.188, 0.915], [6.051, 1.538, 3.711]], "Te": [[4.321, 3.34, 2.747], [4.204, 10.159, 9.277], [2.777, 9.573, 5.519], [3.958, 2.25, 8.06], [0.585, 1.418, 7.648], [8.519, 2.238, 2.509], [1.81, 4.761, 9.714], [8.012, 7.346, 6.753]], "Ti": [[8.443, 4.566, 8.943], [9.725, 5.086, 0.721], [3.303, 9.058, 2.338], [1.644, 3.017, 4.987], [2.326, 7.972, 10.855], [10.548, 0.107, 4.253], [6.207, 1.384, 5.526], [10.844, 8.522, 5.89], [6.215, 1.385, 10.617], [9.25, 3.075, 5.806], [10.842, 2.238, 11.01], [1.888, 0.681, 2.362], [2.447, 6.416, 5.212], [6.839, 6.145, 2.532], [10.118, 7.787, 9.403], [7.812, 1.369, 7.988], [9.242, 10.243, 0.78], [5.926, 9.178, 0.957], [1.444, 4.918, 2.318], [6.57, 4.207, 0.308], [9.931, 6.116, 4.004]]}}, "structure_relaxed_by_dft": {"cubic_cell_side_angstrom": 11.123, "positions_angstrom": {"Al": [[4.834, 0.208, 3.632], [11.073, 5.078, 6.879], [0.217, 8.815, 2.584], [7.513, 9.668, 9.661], [6.145, 9.755, 6.614], [5.797, 6.483, 5.62]], "O": [[6.078, 5.754, 4.056], [9.999, 6.668, 10.918], [7.589, 2.539, 6.166], [9.267, 9.33, 9.912], [3.096, 10.62, 3.95], [0.739, 8.486, 10.263], [6.941, 5.974, 6.936], [8.824, 0.467, 2.032], [10.058, 9.069, 1.474], [9.768, 1.5, 4.728], [1.117, 10.118, 5.785], [3.163, 8.206, 4.111], [10.416, 6.492, 5.93], [1.371, 1.425, 4.575], [7.639, 0.35, 9.594], [8.074, 5.045, 1.403], [4.104, 6.214, 5.903], [7.393, 2.972, 8.78], [8.835, 6.732, 8.615], [10.677, 8.413, 7.71], [9.656, 1.571, 7.6], [3.466, 3.632, 4.445], [4.022, 8.526, 0.812], [5.812, 9.12, 10.084], [9.404, 4.411, 7.283], [6.512, 7.801, 1.825], [0.966, 3.698, 3.428], [1.431, 5.113, 5.745], [4.792, 2.02, 6.454], [1.681, 8.276, 1.746], [0.684, 2.645, 9.344], [9.915, 2.958, 1.364], [0.001, 7.783, 3.973], [9.902, 9.786, 5.336], [2.561, 10.643, 1.519], [0.426, 10.558, 3.115], [7.347, 2.472, 0.792], [10.348, 0.625, 10.89], [8.519, 6.71, 3.541], [0.602, 5.516, 8.561], [7.142, 0.144, 6.822], [7.318, 8.969, 7.979], [1.199, 1.731, 1.31], [5.122, 9.948, 2.583], [5.46, 0.202, 0.421], [5.588, 5.243, 1.444], [0.164, 3.151, 6.425], [3.747, 1.519, 2.804], [9.339, 4.193, 10.145], [2.992, 3.855, 1.604], [4.704, 9.735, 7.662], [5.248, 3.05, 10.782], [2.177, 6.139, 10.962], [3.215, 8.329, 9.429], [0.609, 4.25, 0.174], [10.796, 5.623, 2.236], [5.311, 1.069, 8.918], [1.819, 7.803, 6.121], [6.332, 8.176, 5.793], [2.383, 2.837, 7.006], [2.384, 5.95, 3.219], [6.834, 5.32, 9.891], [2.769, 1.018, 8.538], [9.551, 4.313, 4.586], [5.38, 10.722, 5.241], [7.582, 9.77, 0.445], [6.126, 1.497, 3.791]], "Te": [[4.355, 3.357, 2.78], [4.197, 9.946, 9.424], [2.92, 9.458, 5.592], [4.113, 2.373, 8.18], [0.955, 1.693, 7.703], [8.437, 2.249, 2.344], [1.733, 4.675, 9.797], [8.115, 7.488, 6.975]], "Ti": [[8.241, 4.666, 8.817], [9.77, 5.151, 0.602], [3.277, 9.185, 2.385], [1.715, 3.225, 5.01], [2.259, 7.947, 11.005], [10.88, 0.07, 4.744], [6.273, 1.346, 5.619], [11.042, 8.391, 5.946], [6.198, 1.436, 10.605], [9.356, 3.032, 5.844], [11.093, 2.172, 0.096], [1.904, 0.734, 2.658], [2.59, 6.394, 5.039], [6.901, 6.199, 2.531], [10.292, 7.913, 9.486], [7.979, 1.402, 8.032], [9.315, 10.359, 0.605], [5.868, 9.278, 1.02], [1.46, 4.874, 2.176], [6.495, 4.327, 0.205], [10.049, 6.081, 3.99]]}}, "run_times": ["melt and quench on the learned potential PET-MAD-S 1.6 (with VASP's single points, to correct its pressure), 6 runs (97 to 102 atoms): 6,753 to 7,272 s each on 4 vCPUs (AMD EPYC).", "r²SCAN+rVV10 relaxation in VASP, 6 runs (97 to 102 atoms): 565 to 4,329 s each on 16 vCPUs (AMD EPYC).", "r²SCAN response to a field in VASP, 4 runs (97 to 102 atoms): 1,241 to 2,219 s each on 16 vCPUs (AMD EPYC, Intel Xeon).", "r²SCAN+rVV10 force constants in VASP, 4 runs (97 to 102 atoms): 822 to 1,097 s each on 16 vCPUs (AMD EPYC, Intel Xeon).", "r²SCAN+rVV10 elastic constants in VASP, 6 runs (97 to 102 atoms): 1,127 to 2,126 s each on 16 vCPUs (AMD EPYC).", "HSE06 levels in VASP, 4 runs (97 to 102 atoms): 201 to 285 s each on 16 vCPUs (AMD EPYC, Intel Xeon).", "r²SCAN optical spectrum in VASP, 4 runs (97 to 102 atoms): 540 to 2,304 s each on 16 vCPUs (AMD EPYC, Intel Xeon)."]}